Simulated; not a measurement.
{"formula": "YRh2Ga", "space_group": "Fm-3m", "property": "relaxed structure and formation energy", "method": {"name": "r²SCAN", "program": "our DFT code", "known_error": "On alloys and other crystals with few anions or none in our tests, it missed measured formation enthalpies by 0.05 eV per atom and volumes by 1.5% on average. Its competing phases and elements may have used any of our builds. Put on one zero, their energies agreed within 0.13 meV per atom in nine of ten, but about one magnetic run in fifty ended in another state."}, "notes": ["A learned potential took the relaxation's first steps, and DFT finished it. No distortion of lower symmetry was looked for, except any that an order of spins or orbitals brings, so the crystal may be unstable against one.", "The hull is built from a list of measured and predicted phases of these elements, in the same method. Most of those were relaxed by a learned potential and then loosely by DFT, which in a few left the potential's cell as it was.", "In our tests the cohesive energies of 22 transition metals missed by 0.4 eV per atom on average, and a compound carries its elements' errors in proportion.", "The states at the Fermi level are averaged over about 0.1 eV.", "The formation energy is relative to hcp Y (ferromagnetic in r²SCAN, unlike the real metal; the moments lower that metal by about 40 meV per Y atom), fcc Rh and α-Ga.", "The relaxed crystal is itself among the listed phases, one from the Materials Project."], "values": {"formation_energy_eV_per_atom": -0.834, "energy_above_hull_meV_per_atom": 59, "cohesive_energy_eV_per_atom": 5.29, "band_gap_eV": 0.0, "states_at_fermi_level_per_eV_per_atom": 0.16, "unenhanced_sommerfeld_coefficient_mJ_per_K2_per_mol_of_atoms": 0.37, "density_g_per_cm3": 9.19, "volume_Å3_per_atom": 16.47, "magnetic_order": "none", "dimensions_of_bonding": 3, "is_polar": false, "nearest_neighbours_Å": {"Rh–Ga": 2.78, "Y–Rh": 2.78}, "neighbours": {"Y": "8 Rh at 2.78 Å and 6 Ga at 3.21 Å", "Rh": "4 Y at 2.78 Å, 4 Ga at 2.78 Å and 6 Rh at 3.21 Å", "Ga": "8 Rh at 2.78 Å and 6 Y at 3.21 Å"}, "lowest_mixture_of_other_formulas": [{"formula": "Y4Rh9Ga5", "space_group": "R-3m", "share_of_atoms": 0.75, "formation_energy_eV_per_atom": -0.886, "structure_is_by_analogy": true}, {"formula": "Y2Rh3Ga", "space_group": "R-3m", "share_of_atoms": 0.25, "formation_energy_eV_per_atom": -0.904, "structure_is_from": "OQMD"}], "energy_above_that_mixture_meV_per_atom": 57}, "structure": {"cell": {"a": 6.411}, "sites": [["Y", "4a", 0, 0, 0], ["Rh", "8c", 0.25, 0.25, 0.25], ["Ga", "4b", 0.5, 0.5, 0.5]], "relaxed_in": "r²SCAN", "before_relaxation": {"source": "a calculated one from the Materials Project", "space_group": "Fm-3m", "cell": {"a": 6.414}, "sites": [["Y", "4a", 0, 0, 0], ["Rh", "8c", 0.25, 0.25, 0.25], ["Ga", "4b", 0.5, 0.5, 0.5]]}}, "repeats": [{"of": "relaxation and ground state", "report": ["VASP relaxed YRh₂Ga again in r²SCAN, from our DFT code's structure but with its own starting spins, with VASP's own PAW files and energies of the elements. Our DFT code's values are in brackets.", "It has space group Fm-3m, with a = 6.413 Å (6.411 Å).", "Formation energy: −0.832 eV per atom (−0.834).", "Volume: 16.49 Å³ per atom (16.47).", "Gap: 0.00 eV (0.00)."], "run_times": {"this_calculation": ["The learned potential PET-OMat, finite-difference Hessian to precondition DFT's relaxation, 2 runs (4 atoms): 9 to 10 s each on 4 vCPUs (AMD EPYC)."]}}], "notes_on_the_results": {"notes": ["The crystal lies 59 meV per atom above another structure of this formula, one from Alexandria in space group R-3m. That structure has a formation energy of −0.894 eV per atom and 17.2 Å³ per atom, and is listed with 12 atoms in its primitive cell. On its own mesh of k-points, that structure's gap is zero in r²SCAN.", "No lower state came from starting with parallel spins.", "Its electrons could fill whole bands, but these overlap the next by at least 1.05 eV."]}, "run_times": {"relaxation_and_ground_state": ["The learned potential PET-MAD, first guess at the structure, which DFT may not use (4 atoms): 13 s on 4 vCPUs (AMD EPYC).", "Our DFT code, r²SCAN single point, 4 runs (4 atoms): from 5 s to 7 s (both of those: 8×8×8 k-mesh, spin-polarised, light settings) on 4 vCPUs (Intel Xeon), summing to 23 s.", "Our DFT code, r²SCAN relaxation, 2 runs (4 atoms): 8 s (8×8×8 k-mesh, 4 steps) and 11 s (15×15×15 k-mesh, 5 steps) on 4 vCPUs (Intel Xeon).", "Our DFT code, r²SCAN single point with band energies (4 atoms, 9×9×9 k-mesh, bands at 132 k-points): 8 s on 4 vCPUs (Intel Xeon).", "Together these used 4.2 vCPU-minutes."]}}